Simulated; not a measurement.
{"formula": "La6UO12", "space_group": "R-3", "property": "electric field gradients and quadrupole couplings", "method": {"name": "r²SCAN", "program": "dft", "known_error": "In our tests on 74 crystals, 83 quadrupole couplings of various elements lay typically 10% from the measured ones, and within 25% four times in five, though small ones can be far off."}, "notes": ["The gradients are for atoms at rest. Vzz is the tensor's principal value of largest size. A coupling is the size of eQVzz/h, for the isotope's tabulated quadrupole moment Q (Stone, IAEA, INDC(NDS)-0833, 2021). A site's number counts its element's sites in the structure's order. The gradients are calculated with harder PAW data than usual, which can change the gradients at elements other than U by about a tenth.", "Spin–orbit coupling is left out, which can move the gradients at and beside U. In our tests it moved some heavy elements' by next to nothing, and Bi's in Bi₂Se₃ by over half.", "The remaining notes are on the crystal's structure and ground state.", "Where empty 5f levels set the gap, that in r²SCAN can be far narrower than a hybrid functional's, and we haven't tested it against measurement.", "With spin–orbit coupling a gap in r²SCAN is usually too narrow, so it needn't be nearer the real one than the gap without."], "structure": {"cell": {"a": 10.479, "c": 9.994}, "sites": [["La", "18f", 0.0437, 0.2533, 0.6465], ["U", "3a", 0, 0, 0], ["O", "18f", 0.0351, 0.2255, 0.4025], ["O", "18f", 0.0404, 0.1892, 0.8934]], "relaxed_in": "r²SCAN", "starting_structure": "a calculated one from the Materials Project"}, "values": {"sites": {"La": {"Vzz_1e21_V_per_m2": -17.0, "asymmetry": 0.59, "isotope": "139La", "quadrupole_coupling_size_MHz": 84.7, "highest_NQR_line_MHz": 17.5}, "U": {"Vzz_1e21_V_per_m2": 56.9, "asymmetry": 0.0, "Vzz_axis": "along c"}, "O1": {"Vzz_1e21_V_per_m2": 1.74, "asymmetry": 0.74, "isotope": "17O", "quadrupole_coupling_size_MHz": 1.08, "highest_NQR_line_MHz": 0.298}, "O2": {"Vzz_1e21_V_per_m2": 1.09, "asymmetry": 0.72, "isotope": "17O", "quadrupole_coupling_size_MHz": 0.673, "highest_NQR_line_MHz": 0.186}}}, "ground_state": {"method": "r²SCAN", "program": "dft", "energy_above_hull_meV_per_atom": 0, "magnetic_order": "none"}, "run_times": {"this_property": ["r²SCAN single point with electric field gradients (19 atoms, 144 k-points, 800 eV cutoff): 17 s on 16 vCPUs (AMD EPYC)."]}}